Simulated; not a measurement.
{"material": "amorphous Sn₀.₆Hf₀.₄O₂ on Si", "family": "amorphous insulators on silicon, germanium and other cubic channels", "design": {"channel": "Si", "host": "Sn", "guest": "Hf", "share": 0.4, "nitrogen": 0}, "what": "one periodic stack of amorphous Sn₀.₆Hf₀.₄O₂ and Si(001), with two interfaces", "formula": "Hf16Sn24O96Si88", "method": "A stack is periodic, with two abrupt interfaces on Si(001), and has no native oxide, interlayer, hydrogen or fixed charge. The insulator has just enough extra anions to take the electrons of the faces' cut bonds. The insulator was melted and quenched between the faces by the learned potential PET-MAD, with every mass set to 25 u, under restraints that keep the channel whole, its back bonds free of anions, the anions apart and the film unpolarised. Then r²SCAN relaxed it for up to about eight steps at one k-point, with the channel's inner planes held, and lined up the two sides by the potentials at their atoms. The insulator's edges are medians over 6 cells of the glass alone, which PET-MAD quenched and r²SCAN relaxed. They are from PBE0 with 1/ε∞ of exact exchange, in one snapshot of PET-MAD's zero-point and 300 K vibrations. The channel's edges are HSE06's at r²SCAN's lattice, with the valence edge raised as spin–orbit coupling raises r²SCAN's. The code is our DFT code, but for the channel's lattice and spin–orbit shift and the glass's ε∞, which are VASP's.", "check_against_measurements": {"summary": "This method failed its check, against internal photoemission from one group on 12 channels and photoemission from seven groups on silicon. Between channels, a change in the insulator's conduction edge over the channel's valence edge was 0.68 eV off (root mean square), where 0.5 was allowed and predicting no change gives 0.70. A change of insulator was 0.69 eV off for electrons, against 0.64, and 0.87 for holes, against 0.92. Without silica, both were about twice as far off as predicting no change. Against internal photoemission, the conduction edges of insulators other than silica lay 0.5 eV too low on silicon, on average, and 0.5 eV too high on germanium. Barriers for holes were 0.7 eV too high on average, and Al₂O₃'s and HfO₂'s on silicon 0.9 to 2.3 eV too high. Nine of the alloy channels weren't compared, SiGe among them. The channel's gap, which the barrier for electrons subtracts, is unchecked, as are the density, the permittivity and the bonds.", "properties": {}}, "caveats": ["The potential feels no long-range field, and it sets where the ions near the interface end up, and so the interface's dipole. Melting eight pairs again in r²SCAN moved their mean barriers by up to 0.7 eV, and the standard errors leave that out.", "A stack has a gap if r²SCAN gives it over 0.3 eV at its one k-point. The others are averaged in, and the mean is unsound if they are the majority.", "By our own rule, a cell is partly crystallised if its cations' strongest Bragg peak is over half a perfect crystal's. Glassy ones have 0.15 to 0.4 of it, and some lie between.", "The hybrid's gaps of these glasses can miss those of real films by about 2 eV either way. Silica's is 9.9 eV against a measured 8.9 (Afanas'ev and Stesmans, 2000)."], "this_stack": {"electron_barrier_ev": null, "hole_barrier_ev": null, "r2scan_gap_at_one_k_point_ev": 0.135}, "mean_of_all_stacks": {"electron_barrier_ev": null, "hole_barrier_ev": null, "percent_with_a_gap": 40.0}, "partly_crystallised": false, "strongest_bragg_peak_of_the_cations": 0.302, "mean_atom_of_the_channel_faces": {"bonds_to_insulator_anions": 2.312, "bonds_to_insulator_cations": 0.0, "bonds_along_the_face": 0.0, "share_with_under_four_bonds": 0.0}, "largest_force_left_ev_angstrom": 0.274, "quench_ps": 13.8, "structure_from_learned_potential": {"lattice_angstrom": [[10.88, 0.0, 0.0], [0.0, 10.88, 0.0], [0.0, 0.0, 32.224]], "sites_fractional": [["Si", 0.0031, 0.9221, 0.4291], ["Si", 0.2581, 0.2521, 0.4262], ["Si", 0.9783, 0.477, 0.4267], ["Si", 0.2762, 0.76, 0.4222], ["Si", 0.4723, 0.9774, 0.43], ["Si", 0.7707, 0.2723, 0.4216], ["Si", 0.4657, 0.4633, 0.4261], ["Si", 0.7978, 0.7938, 0.4638], ["Si", 0.1232, 0.3723, 0.3819], ["Si", 0.3771, 0.1186, 0.3812], ["Si", 0.139, 0.863, 0.3782], ["Si", 0.3784, 0.6151, 0.3816], ["Si", 0.619, 0.3736, 0.3826], ["Si", 0.8739, 0.1305, 0.3806], ["Si", 0.6038, 0.8931, 0.3789], ["Si", 0.8923, 0.6086, 0.3762], ["Si", 0.0027, 0.2498, 0.3377], ["Si", 0.251, 0.0009, 0.3377], ["Si", 0.0035, 0.7487, 0.3367], ["Si", 0.2466, 0.4995, 0.3388], ["Si", 0.5007, 0.2467, 0.3386], ["Si", 0.7489, 0.0006, 0.339], ["Si", 0.4992, 0.7464, 0.339], ["Si", 0.7433, 0.4992, 0.339], ["Si", 0.125, 0.125, 0.2954], ["Si", 0.375, 0.375, 0.2954], ["Si", 0.125, 0.625, 0.2954], ["Si", 0.375, 0.875, 0.2954], ["Si", 0.625, 0.125, 0.2954], ["Si", 0.875, 0.375, 0.2954], ["Si", 0.625, 0.625, 0.2954], ["Si", 0.875, 0.875, 0.2954], ["Si", 0.0, 0.0, 0.2532], ["Si", 0.25, 0.25, 0.2532], ["Si", 0.0, 0.5, 0.2532], ["Si", 0.25, 0.75, 0.2532], ["Si", 0.5, 0.0, 0.2532], ["Si", 0.75, 0.25, 0.2532], ["Si", 0.5, 0.5, 0.2532], ["Si", 0.75, 0.75, 0.2532], ["Si", 0.125, 0.375, 0.211], ["Si", 0.375, 0.125, 0.211], ["Si", 0.125, 0.875, 0.211], ["Si", 0.375, 0.625, 0.211], ["Si", 0.625, 0.375, 0.211], ["Si", 0.875, 0.125, 0.211], ["Si", 0.625, 0.875, 0.211], ["Si", 0.875, 0.625, 0.211], ["Si", 0.0, 0.25, 0.1688], ["Si", 0.25, 0.0, 0.1688], ["Si", 0.0, 0.75, 0.1688], ["Si", 0.25, 0.5, 0.1688], ["Si", 0.5, 0.25, 0.1688], ["Si", 0.75, 0.0, 0.1688], ["Si", 0.5, 0.75, 0.1688], ["Si", 0.75, 0.5, 0.1688], ["Si", 0.125, 0.125, 0.1266], ["Si", 0.375, 0.375, 0.1266], ["Si", 0.125, 0.625, 0.1266], ["Si", 0.375, 0.875, 0.1266], ["Si", 0.625, 0.125, 0.1266], ["Si", 0.875, 0.375, 0.1266], ["Si", 0.625, 0.625, 0.1266], ["Si", 0.875, 0.875, 0.1266], ["Si", 0.0037, 0.9963, 0.0855], ["Si", 0.246, 0.2506, 0.0829], ["Si", 0.0023, 0.4986, 0.0811], ["Si", 0.254, 0.7472, 0.0846], ["Si", 0.5027, 0.9986, 0.081], ["Si", 0.7536, 0.2446, 0.0853], ["Si", 0.5024, 0.4967, 0.0857], ["Si", 0.7471, 0.7555, 0.0853], ["Si", 0.1261, 0.3706, 0.0353], ["Si", 0.3683, 0.1208, 0.0411], ["Si", 0.1326, 0.8741, 0.0437], ["Si", 0.3814, 0.6226, 0.044], ["Si", 0.6393, 0.3807, 0.0468], ["Si", 0.8761, 0.1176, 0.0461], ["Si", 0.6312, 0.8712, 0.0371], ["Si", 0.8738, 0.6378, 0.0441], ["Si", 0.0086, 0.2116, 0.9987], ["Si", 0.2279, 0.0077, 0.9956], ["Si", 0.9907, 0.7776, 0.0016], ["Si", 0.2887, 0.4825, 0.9987], ["Si", 0.4368, 0.2417, 0.9861], ["Si", 0.7606, 0.9133, 0.9782], ["Si", 0.5243, 0.7126, 0.9976], ["Si", 0.7396, 0.5194, 0.004], ["O", 0.4594, 0.7583, 0.9555], ["O", 0.7558, 0.0387, 0.9506], ["O", 0.5397, 0.5702, 0.7892], ["O", 0.1665, 0.5229, 0.8598], ["O", 0.0458, 0.9091, 0.4779], ["O", 0.9444, 0.8887, 0.89], ["O", 0.1497, 0.3157, 0.7989], ["Hf", 0.0534, 0.7871, 0.6005], ["O", 0.7217, 0.3402, 0.9085], ["O", 0.858, 0.0342, 0.6371], ["O", 0.296, 0.2721, 0.8699], ["Sn", 0.6612, 0.1748, 0.9185], ["Hf", 0.6792, 0.0714, 0.5043], ["O", 0.2912, 0.3656, 0.6464], ["O", 0.3745, 0.8655, 0.4373], ["O", 0.6927, 0.6942, 0.4511], ["Hf", 0.8929, 0.6788, 0.7601], ["O", 0.5342, 0.7333, 0.5369], ["O", 0.9261, 0.5858, 0.9005], ["Sn", 0.0049, 0.3916, 0.7606], ["O", 0.8717, 0.7355, 0.5028], ["Sn", 0.6477, 0.97, 0.7612], ["Sn", 0.4212, 0.2601, 0.6239], ["O", 0.1046, 0.7062, 0.55], ["O", 0.6575, 0.3738, 0.7276], ["O", 0.8457, 0.3274, 0.7802], ["Sn", 0.0299, 0.0684, 0.5252], ["O", 0.8993, 0.8073, 0.4249], ["Hf", 0.1461, 0.1171, 0.7737], ["Sn", 0.3835, 0.9022, 0.8139], ["O", 0.1925, 0.1761, 0.4601], ["O", 0.6092, 0.974, 0.5577], ["O", 0.9861, 0.7725, 0.8075], ["O", 0.3633, 0.3578, 0.4357], ["O", 0.0785, 0.6967, 0.7282], ["O", 0.6289, 0.2234, 0.5339], ["Sn", 0.1328, 0.3431, 0.8631], ["Sn", 0.8899, 0.3934, 0.919], ["Hf", 0.0595, 0.553, 0.6848], ["Sn", 0.4429, 0.6507, 0.7407], ["Hf", 0.69, 0.3545, 0.5661], ["O", 0.0087, 0.0862, 0.8164], ["O", 0.459, 0.3463, 0.7974], ["O", 0.6229, 0.6017, 0.9878], ["O", 0.948, 0.3265, 0.8602], ["Hf", 0.1738, 0.2776, 0.6809], ["O", 0.2289, 0.8239, 0.7919], ["Sn", 0.8437, 0.2037, 0.8262], ["Sn", 0.7594, 0.9372, 0.5919], ["O", 0.5571, 0.1451, 0.7564], ["Hf", 0.6292, 0.7063, 0.8217], ["O", 0.5762, 0.2151, 0.9726], ["O", 0.3192, 0.0939, 0.8089], ["O", 0.7575, 0.8207, 0.7781], ["O", 0.2982, 0.1255, 0.668], ["O", 0.1585, 0.4392, 0.7232], ["Sn", 0.7017, 0.224, 0.6968], ["Sn", 0.4359, 0.892, 0.5442], ["Hf", 0.1154, 0.5952, 0.919], ["O", 0.5666, 0.6961, 0.693], ["O", 0.335, 0.1934, 0.9539], ["O", 0.0473, 0.2216, 0.7325], ["O", 0.8736, 0.7963, 0.6022], ["O", 0.9327, 0.2269, 0.9547], ["O", 0.5163, 0.0275, 0.4741], ["Sn", 0.9151, 0.9494, 0.6907], ["O", 0.731, 0.7927, 0.9505], ["Sn", 0.3166, 0.4096, 0.764], ["O", 0.1131, 0.957, 0.5775], ["O", 0.0493, 0.7089, 0.9627], ["O", 0.7447, 0.8358, 0.855], ["Sn", 0.6173, 0.6188, 0.5016], ["O", 0.7637, 0.0429, 0.7159], ["Hf", 0.3552, 0.8018, 0.9067], ["O", 0.2875, 0.5856, 0.7841], ["O", 0.5085, 0.1452, 0.8856], ["Sn", 0.7351, 0.6753, 0.6549], ["Sn", 0.4784, 0.8361, 0.6647], ["Hf", 0.4929, 0.1803, 0.8223], ["O", 0.031, 0.9625, 0.7406], ["O", 0.3614, 0.8928, 0.6218], ["O", 0.4566, 0.7647, 0.8557], ["O", 0.6643, 0.2699, 0.8262], ["O", 0.8688, 0.3787, 0.4362], ["O", 0.8426, 0.4716, 0.9727], ["Sn", 0.91, 0.2344, 0.6404], ["Sn", 0.1781, 0.8495, 0.7225], ["O", 0.3351, 0.9545, 0.874], ["O", 0.0222, 0.5418, 0.4682], ["O", 0.4053, 0.3874, 0.9931], ["O", 0.0207, 0.3811, 0.6605], ["O", 0.0766, 0.4067, 0.9229], ["O", 0.8527, 0.7754, 0.6993], ["Hf", 0.1507, 0.6607, 0.8168], ["O", 0.0935, 0.65, 0.6368], ["O", 0.1998, 0.7307, 0.8844], ["O", 0.52, 0.9574, 0.709], ["O", 0.5054, 0.5127, 0.4707], ["O", 0.841, 0.028, 0.5438], ["O", 0.911, 0.5231, 0.721], ["O", 0.9439, 0.0536, 0.418], ["O", 0.5572, 0.3649, 0.6067], ["O", 0.5454, 0.9941, 0.8155], ["O", 0.6704, 0.6184, 0.8735], ["Hf", 0.2927, 0.1155, 0.9013], ["O", 0.0189, 0.5506, 0.7923], ["O", 0.2569, 0.5536, 0.9561], ["O", 0.5289, 0.1927, 0.6722], ["O", 0.7321, 0.189, 0.4597], ["O", 0.2733, 0.9508, 0.9512], ["O", 0.7441, 0.9269, 0.4711], ["O", 0.501, 0.8011, 0.7747], ["O", 0.2915, 0.2414, 0.7362], ["Hf", 0.6542, 0.42, 0.7849], ["O", 0.3336, 0.7639, 0.7029], ["Sn", 0.2225, 0.0303, 0.6208], ["Sn", 0.8008, 0.72, 0.8993], ["Hf", 0.8903, 0.9182, 0.8269], ["O", 0.7642, 0.5819, 0.7913], ["O", 0.4099, 0.4873, 0.7186], ["O", 0.3378, 0.1397, 0.5874], ["Hf", 0.9561, 0.0467, 0.9211], ["O", 0.8481, 0.2964, 0.5884], ["O", 0.2677, 0.0052, 0.738], ["O", 0.0997, 0.9021, 0.662], ["O", 0.209, 0.7053, 0.4622], ["O", 0.6463, 0.8413, 0.6335], ["O", 0.9146, 0.9037, 0.9829], ["O", 0.8242, 0.1138, 0.882], ["O", 0.1082, 0.1161, 0.8982], ["Sn", 0.4156, 0.1104, 0.7166], ["O", 0.711, 0.5052, 0.5344], ["Sn", 0.0514, 0.7084, 0.4933], ["O", 0.1025, 0.0952, 0.9848], ["O", 0.0828, 0.1607, 0.6396], ["O", 0.7811, 0.0483, 0.7998]]}, "structure_after_r2scan": {"lattice_angstrom": [[10.88, 0.0, 0.0], [0.0, 10.88, 0.0], [0.0, 0.0, 32.224]], "sites_fractional": [["Si", 0.9992, 0.9242, 0.4288], ["Si", 0.255, 0.2524, 0.4253], ["Si", 0.9791, 0.4798, 0.4253], ["Si", 0.2753, 0.7638, 0.4228], ["Si", 0.4722, 0.9804, 0.4285], ["Si", 0.7734, 0.274, 0.4225], ["Si", 0.461, 0.4644, 0.4251], ["Si", 0.7945, 0.796, 0.464], ["Si", 0.1226, 0.3733, 0.3809], ["Si", 0.3763, 0.1208, 0.3805], ["Si", 0.1383, 0.8657, 0.3789], ["Si", 0.3749, 0.6172, 0.3822], ["Si", 0.6184, 0.3734, 0.3844], ["Si", 0.8732, 0.1336, 0.3807], ["Si", 0.6056, 0.8943, 0.3784], ["Si", 0.8927, 0.6095, 0.3747], ["Si", 0.0018, 0.2496, 0.3374], ["Si", 0.2513, 0.0013, 0.3375], ["Si", 0.0051, 0.7513, 0.3367], ["Si", 0.2467, 0.5, 0.3384], ["Si", 0.5017, 0.2477, 0.3388], ["Si", 0.7516, 0.0023, 0.339], ["Si", 0.4989, 0.7455, 0.3393], ["Si", 0.7413, 0.4979, 0.3393], ["Si", 0.125, 0.125, 0.2954], ["Si", 0.375, 0.375, 0.2954], ["Si", 0.125, 0.625, 0.2954], ["Si", 0.375, 0.875, 0.2954], ["Si", 0.625, 0.125, 0.2954], ["Si", 0.875, 0.375, 0.2954], ["Si", 0.625, 0.625, 0.2954], ["Si", 0.875, 0.875, 0.2954], ["Si", 0.0, 0.0, 0.2532], ["Si", 0.25, 0.25, 0.2532], ["Si", 0.0, 0.5, 0.2532], ["Si", 0.25, 0.75, 0.2532], ["Si", 0.5, 0.0, 0.2532], ["Si", 0.75, 0.25, 0.2532], ["Si", 0.5, 0.5, 0.2532], ["Si", 0.75, 0.75, 0.2532], ["Si", 0.125, 0.375, 0.211], ["Si", 0.375, 0.125, 0.211], ["Si", 0.125, 0.875, 0.211], ["Si", 0.375, 0.625, 0.211], ["Si", 0.625, 0.375, 0.211], ["Si", 0.875, 0.125, 0.211], ["Si", 0.625, 0.875, 0.211], ["Si", 0.875, 0.625, 0.211], ["Si", 0.0, 0.25, 0.1688], ["Si", 0.25, 0.0, 0.1688], ["Si", 0.0, 0.75, 0.1688], ["Si", 0.25, 0.5, 0.1688], ["Si", 0.5, 0.25, 0.1688], ["Si", 0.75, 0.0, 0.1688], ["Si", 0.5, 0.75, 0.1688], ["Si", 0.75, 0.5, 0.1688], ["Si", 0.125, 0.125, 0.1266], ["Si", 0.375, 0.375, 0.1266], ["Si", 0.125, 0.625, 0.1266], ["Si", 0.375, 0.875, 0.1266], ["Si", 0.625, 0.125, 0.1266], ["Si", 0.875, 0.375, 0.1266], ["Si", 0.625, 0.625, 0.1266], ["Si", 0.875, 0.875, 0.1266], ["Si", 0.0003, 0.9997, 0.0854], ["Si", 0.2445, 0.2522, 0.0834], ["Si", 0.0007, 0.5001, 0.0812], ["Si", 0.2494, 0.7511, 0.0855], ["Si", 0.5015, 0.0004, 0.0813], ["Si", 0.7543, 0.2431, 0.0845], ["Si", 0.4994, 0.5006, 0.0852], ["Si", 0.7456, 0.7559, 0.0846], ["Si", 0.1253, 0.3731, 0.0357], ["Si", 0.3646, 0.122, 0.0417], ["Si", 0.127, 0.8739, 0.0434], ["Si", 0.3733, 0.6283, 0.045], ["Si", 0.6453, 0.3887, 0.0476], ["Si", 0.8641, 0.1081, 0.044], ["Si", 0.6284, 0.8746, 0.037], ["Si", 0.8717, 0.6373, 0.0428], ["Si", 0.0015, 0.2161, 0.0027], ["Si", 0.2195, 0.0136, 0.9979], ["Si", 0.9897, 0.7735, 0.0006], ["Si", 0.2892, 0.484, 0.0005], ["Si", 0.4368, 0.2479, 0.9892], ["Si", 0.7608, 0.9085, 0.9788], ["Si", 0.5098, 0.726, 0.0], ["Si", 0.7261, 0.5347, 0.0014], ["O", 0.4478, 0.7721, 0.9568], ["O", 0.7548, 0.0336, 0.9507], ["O", 0.5361, 0.576, 0.7894], ["O", 0.1667, 0.5106, 0.8598], ["O", 0.0412, 0.9106, 0.4779], ["O", 0.9798, 0.9217, 0.889], ["O", 0.1443, 0.314, 0.7998], ["Hf", 0.0427, 0.7863, 0.6013], ["O", 0.7196, 0.336, 0.9084], ["O", 0.8404, 0.0361, 0.6396], ["O", 0.3081, 0.2608, 0.866], ["Sn", 0.6601, 0.1728, 0.9216], ["Hf", 0.6753, 0.0767, 0.5044], ["O", 0.272, 0.3702, 0.6469], ["O", 0.3762, 0.8683, 0.4371], ["O", 0.6879, 0.6977, 0.451], ["Hf", 0.8822, 0.6791, 0.7636], ["O", 0.5238, 0.7405, 0.5345], ["O", 0.9272, 0.5767, 0.8954], ["Sn", 0.9948, 0.3913, 0.7637], ["O", 0.8712, 0.734, 0.5016], ["Sn", 0.6429, 0.9729, 0.7641], ["Sn", 0.4031, 0.2673, 0.6241], ["O", 0.0944, 0.7067, 0.5507], ["O", 0.6494, 0.3852, 0.7301], ["O", 0.835, 0.3221, 0.7815], ["Sn", 0.0233, 0.0683, 0.525], ["O", 0.8924, 0.8133, 0.4243], ["Hf", 0.1349, 0.1162, 0.7737], ["Sn", 0.3729, 0.9094, 0.8138], ["O", 0.1874, 0.1774, 0.4593], ["O", 0.6005, 0.9775, 0.558], ["O", 0.9816, 0.7747, 0.8085], ["O", 0.36, 0.3576, 0.4351], ["O", 0.0671, 0.6975, 0.7293], ["O", 0.6168, 0.2249, 0.5351], ["Sn", 0.1325, 0.3278, 0.8649], ["Sn", 0.8885, 0.3924, 0.9174], ["Hf", 0.0449, 0.5528, 0.687], ["Sn", 0.4342, 0.6531, 0.7421], ["Hf", 0.6706, 0.3598, 0.5667], ["O", 0.0033, 0.0909, 0.8167], ["O", 0.4518, 0.3503, 0.7975], ["O", 0.6012, 0.6092, 0.9902], ["O", 0.9439, 0.3258, 0.8594], ["Hf", 0.1588, 0.2779, 0.682], ["O", 0.2205, 0.8235, 0.7932], ["Sn", 0.8355, 0.1991, 0.8281], ["Sn", 0.7489, 0.9394, 0.5925], ["O", 0.5614, 0.1514, 0.7515], ["Hf", 0.6206, 0.7075, 0.8241], ["O", 0.576, 0.2174, 0.9752], ["O", 0.3119, 0.0943, 0.8052], ["O", 0.7375, 0.8147, 0.7815], ["O", 0.2815, 0.1277, 0.6689], ["O", 0.1476, 0.4396, 0.7245], ["Sn", 0.6798, 0.2242, 0.7031], ["Sn", 0.4275, 0.899, 0.5422], ["Hf", 0.1166, 0.5866, 0.9189], ["O", 0.5557, 0.6986, 0.6941], ["O", 0.3324, 0.2145, 0.9555], ["O", 0.0357, 0.2243, 0.7336], ["O", 0.8636, 0.7999, 0.6033], ["O", 0.9229, 0.2418, 0.9588], ["O", 0.516, 0.0344, 0.4723], ["Sn", 0.9053, 0.9491, 0.6919], ["O", 0.7295, 0.7852, 0.9522], ["Sn", 0.3069, 0.411, 0.7642], ["O", 0.1024, 0.9574, 0.5782], ["O", 0.0443, 0.6997, 0.9618], ["O", 0.7647, 0.8011, 0.862], ["Sn", 0.6073, 0.6232, 0.5005], ["O", 0.76, 0.0415, 0.7193], ["Hf", 0.3482, 0.8075, 0.9065], ["O", 0.2811, 0.5866, 0.785], ["O", 0.5038, 0.14, 0.8905], ["Sn", 0.7239, 0.6799, 0.6575], ["Sn", 0.4668, 0.8382, 0.6658], ["Hf", 0.4714, 0.1911, 0.8287], ["O", 0.0239, 0.9656, 0.7404], ["O", 0.3485, 0.8972, 0.6237], ["O", 0.456, 0.7776, 0.8573], ["O", 0.652, 0.264, 0.8274], ["O", 0.8709, 0.3821, 0.4363], ["O", 0.7977, 0.5179, 0.9571], ["Sn", 0.8899, 0.2346, 0.6444], ["Sn", 0.1679, 0.8484, 0.7234], ["O", 0.3211, 0.9609, 0.874], ["O", 0.0278, 0.5463, 0.466], ["O", 0.4124, 0.3945, 0.9973], ["O", 0.0024, 0.3807, 0.6628], ["O", 0.0752, 0.4024, 0.9236], ["O", 0.8395, 0.7784, 0.7025], ["Hf", 0.1457, 0.6579, 0.819], ["O", 0.0746, 0.6494, 0.6385], ["O", 0.1999, 0.7233, 0.8836], ["O", 0.5107, 0.9601, 0.7095], ["O", 0.4966, 0.5163, 0.4701], ["O", 0.8346, 0.0325, 0.5455], ["O", 0.8987, 0.5245, 0.7243], ["O", 0.944, 0.0577, 0.4182], ["O", 0.5314, 0.3759, 0.6045], ["O", 0.5317, 0.0087, 0.8148], ["O", 0.6385, 0.5999, 0.8747], ["Hf", 0.2939, 0.1186, 0.9066], ["O", 0.0124, 0.5511, 0.7942], ["O", 0.2579, 0.5477, 0.9561], ["O", 0.513, 0.2001, 0.6717], ["O", 0.74, 0.1956, 0.4627], ["O", 0.2663, 0.9654, 0.9516], ["O", 0.7413, 0.9279, 0.4734], ["O", 0.4898, 0.805, 0.7767], ["O", 0.2836, 0.2439, 0.7358], ["Hf", 0.6468, 0.4208, 0.788], ["O", 0.3233, 0.7632, 0.7038], ["Sn", 0.2089, 0.0322, 0.6216], ["Sn", 0.772, 0.6689, 0.9075], ["Hf", 0.8906, 0.9119, 0.835], ["O", 0.7599, 0.5786, 0.7963], ["O", 0.3994, 0.4907, 0.7192], ["O", 0.3203, 0.1454, 0.5883], ["Hf", 0.9604, 0.0598, 0.925], ["O", 0.8209, 0.3014, 0.5943], ["O", 0.2578, 0.004, 0.737], ["O", 0.0869, 0.9008, 0.6623], ["O", 0.2127, 0.7142, 0.4646], ["O", 0.6349, 0.843, 0.6343], ["O", 0.9156, 0.8992, 0.9812], ["O", 0.8233, 0.1167, 0.8851], ["O", 0.1095, 0.152, 0.899], ["Sn", 0.4049, 0.1112, 0.7167], ["O", 0.6971, 0.5097, 0.5345], ["Sn", 0.0512, 0.7104, 0.493], ["O", 0.0947, 0.1013, 0.9837], ["O", 0.064, 0.1605, 0.6418], ["O", 0.7752, 0.0365, 0.8059]]}, "definitions": "The barrier for holes is the channel's valence edge less the insulator's, and that for electrons is the insulator's conduction edge less the channel's. By our own rule, the glass's valence edge passes over one filled level for every 20 anions, which in oxides usually puts it 0.2 to 0.7 eV under the highest, and with nitrogen can put it further. Its conduction edge passes over up to as many empty levels that are spread over fewer than ten atoms.", "notes_on_the_results": {"why_null": "Most of this design's stacks have no gap, so charge can cross their interfaces and pin the line-up. The mean barriers are left null, as are those of each stack with no gap."}, "run_times": ["r²SCAN and HSE06 on the channel's crystal in our DFT code (8 atoms): 26 s on 16 vCPUs (Intel Xeon).", "melt, quench and vibrations of the glass with PET-MAD, 6 runs (105 atoms): 1,326 to 1,436 s each on 4 vCPUs (Intel Xeon).", "r²SCAN relaxation of the glass in our DFT code, 6 runs (105 atoms): 171 to 917 s each on 16 vCPUs (AMD EPYC, Intel Xeon).", "levels of the glass in our DFT code, once with HSE06 and twice with dielectric-dependent PBE0, 6 runs (105 atoms): 366 to 795 s each on 16 vCPUs (AMD EPYC, Intel Xeon).", "melt and quench of the insulator on the channel with PET-MAD, 10 runs (224 atoms): 489 to 1,281 s each on 16 vCPUs (AMD EPYC, Intel Xeon).", "r²SCAN relaxation of the stack in our DFT code, 10 runs (224 atoms): 305 to 777 s each on 16 vCPUs (AMD EPYC, Intel Xeon)."]}